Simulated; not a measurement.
{"formula": "Pd3AuAs8", "space_group": "R-3", "property": "plasma frequency and Fermi velocity", "method": {"name": "r²SCAN", "program": "The DFT code and BoltzTraP2 26.3.1", "known_error": "In our tests on 28 metals, its plasma frequencies missed the measured ones by 13% in the median and were mostly too high, most of all in the magnets Fe and FeSn, at 1.7 and 2.6 times the measured."}, "notes": ["BoltzTraP2 interpolated the bands from 178 irreducible k-points. The sums over the Fermi surface are at 300 K, without spin–orbit coupling. The plasma frequency is Drude's, unscreened. All electrons are taken to have one mean free path λ, which isn't calculated. Correlations that make electrons heavier are left out."], "values": {"plasma_frequency_eV": 3.25, "rms_fermi_velocity_1e5_m_per_s": 4.75, "resistivity_times_mean_free_path_1e-16_ohm_m2": 24.4, "lowest_plasma_frequency_eV": 3.16, "highest_plasma_frequency_eV": 3.44, "resistivity_times_mean_free_path_along_best_axis_1e-16_ohm_m2": 21.7, "resistivity_times_mean_free_path_along_worst_axis_1e-16_ohm_m2": 25.9}, "structure": {"cell": {"a": 8.593, "c": 10.545}, "sites": [["Pd", "9d", 0.5, 0, 0.5], ["Au", "3b", 0, 0, 0.5], ["As", "6c", 0, 0, 0.1157], ["As", "18f", 0.0115, 0.2613, 0.3694]], "relaxed_in": "r²SCAN", "starting_structure": "a calculated one, made by putting other elements into a structure from the Materials Project or the Crystallography Open Database and relaxing it with the learned potential PET-OMat"}, "ground_state": {"method": "r²SCAN", "program": "dft", "energy_above_hull_meV_per_atom": 8, "magnetic_order": "none"}, "notes_on_the_results": {"notes": ["The plasma frequency is 3.16 eV in the ab plane and 3.44 along c, with a root mean square of 3.25. On their own k-mesh, these sums have 0.34 states per eV and atom at the Fermi level.", "The resistivity times λ is 25.9 × 10⁻¹⁶ Ω m² in the ab plane and 21.7 along c, with a harmonic mean of 24.4."]}, "run_times": {"this_property": ["r²SCAN single point with band energies, 3 runs (12 atoms, 250 k-points): from 10 s (bands at 78 k-points) to 20 s (bands at 320 k-points) on 16 vCPUs (AMD EPYC), summing to 44 s.", "BoltzTraP2, band interpolation and Boltzmann transport, 2 runs (12 atoms, 5 bands): 4 s (78 irreducible k-points) and 5 s (178 irreducible k-points) on 4 vCPUs (AMD EPYC).", "Together these used 12 vCPU-minutes."]}}